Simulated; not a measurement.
{"formula": "Na3PaF8", "space_group": "I4/mmm", "property": "large polarons", "method": {"name": "r²SCAN, by Fröhlich's model and Feynman's solution of it, from the band masses, the Born charges and the vibrations at Γ", "program": "dft", "known_error": "In our tests on six simple semiconductors and halides, the electrons' coupling lay within 20% of the value that follows from measurements in five (listed by Devreese, arXiv:cond-mat/0004497) and was half of it in CuCl (whose measured phonon we took from memory), and holes, edges of d or f bands and compounds of Pb, Bi or Po weren't tested."}, "notes": ["Spin–orbit coupling is left out. Where an edge is made of the levels of Pa, other than s levels, it can change that carrier's mass severalfold, and the other values change with the mass.", "Masses are in electron masses, at the polar phonons' energy from each band edge, and α is the Fröhlich coupling. The model leaves out short-range forces, which can trap a carrier whatever its α.", "Here k is in the reciprocal vectors of the cell that is given.", "The remaining notes are on the crystal's structure and ground state.", "Few compounds of Pa have been made, so a missing competing phase is likelier than usual.", "Where empty 5f levels set the gap, that in r²SCAN can be far narrower than a hybrid functional's, and we haven't tested it against measurement.", "With spin–orbit coupling a gap in r²SCAN is usually too narrow, so it needn't be nearer the real one than the gap without."], "caution": "Some of these results are doubtful; see the notes after them.", "structure": {"cell": {"a": 5.423, "c": 10.817}, "sites": [["Na", "2a", 0, 0, 0], ["Na", "4d", 0, 0.5, 0.25], ["Pa", "2b", 0, 0, 0.5], ["F", "16m", 0.2351, 0.2351, 0.3822]], "relaxed_in": "r²SCAN", "starting_structure": "a measured one from the Crystallography Open Database"}, "values": {"electron_frohlich_coupling": null, "electron_polaron_binding_meV": null, "electron_polaron_mass_m_e": null, "hole_frohlich_coupling": null, "hole_polaron_binding_meV": null, "hole_polaron_mass_m_e": null, "mean_longitudinal_polar_phonon_meV": 51}, "ground_state": {"method": "r²SCAN", "program": "dft", "energy_above_hull_meV_per_atom": 0, "magnetic_order": "none"}, "notes_on_the_results": {"notes": ["ε∞ is 2.19 and ε₀ is 6.14, and 1/ε∞ − 1/ε₀, as a mean over directions, is 0.293. The longitudinal polar modes that screen most lie between 35 and 64 meV.", "Electrons, at Γ: the conductivity mass is 20, and α uses ⟨√m⟩² = 22. Summed over the polar modes, α is 22.63, and with a mean phonon of 51 meV the length √(ħ/2mω) is 1.8 Å. The polaron is bound by 2940 meV, and its mass is 110000. The polaron's binding and mass are unsure, since so strongly coupled a carrier may well trap itself and hop, which a large polaron's model doesn't describe. None of these numbers for the electrons counts as a value, since in r²SCAN another valley at the zone-boundary point k = (0.5, 0, 0.5), or a flat stretch of the band, lies within 0.05 eV of their edge, and the model leaves that out.", "Holes, at the zone-boundary point k = (0, 0, 1): the conductivity mass is 3.1, and α uses ⟨√m⟩² = 3.5. Summed over the polar modes, α is 9.04, and with a mean phonon of 51 meV the length √(ħ/2mω) is 4.6 Å. The polaron is bound by 594 meV, and its mass is 410. With the band's anisotropy, the coupling is taken to add to the polaron's mass as α = 10.34 would in a round band. By direction and band, the masses run from about 2.2 to 12 or more, so one mass stands for them only roughly. The polaron's binding and mass are unsure, since so strongly coupled a carrier may well trap itself and hop, which a large polaron's model doesn't describe. None of these numbers for the holes counts as a value, since in r²SCAN another valley at Γ, or a flat stretch of the band, lies within 0.05 eV of their edge, and the model leaves that out."]}, "run_times": {"this_property": ["r²SCAN DFPT Γ-point phonons, permittivity and Born charges with their ground state (12 atoms, 75 k-points): 2.0 min on 16 vCPUs (Intel Xeon).", "r²SCAN single point with band energies, 7 runs (12 atoms, 75 k-points): from 7 s (bands at 3 k-points) to 15 s (bands at 49 k-points) on 4 vCPUs (Intel Xeon), summing to 78 s.", "Together these used 38 vCPU-minutes."]}}